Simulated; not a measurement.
{"formula": "C21H16Cl2O", "space_group": "P-1", "property": "Bader charges", "method": {"name": "r²SCAN+rVV10, with Bader's analysis of the density", "program": "our DFT code", "known_error": "In our tests on over 100 crystals, our DFT code's and VASP's mean charges of an element differed by 0.01 e in the median, and by about 0.3 e at most, in perchlorates, where our DFT code's match a calculation with all the electrons."}, "notes": ["Sites are numbered by element in the order of the structure's list, and are given only where an element's atoms differ by 0.05 e or more.", "A Bader charge is not an oxidation state: in a salt it's usually smaller, and in an alloy it also counts how the atoms share the space.", "Our own script averages the atoms' charges, and gives any maximum of the density on a bond between two like atoms of a non-metal or metalloid to those atoms."], "caution": "The crystal's structure or ground state is in some doubt; see the notes after the results.", "structure": {"cell": {"a": 7.336, "b": 8.069, "c": 15.334, "alpha": 96.57, "beta": 101.53, "gamma": 105.51}, "sites": [["C", "2i", 0.0313, 0.3946, 0.1393], ["C", "2i", 0.034, 0.5256, 0.7934], ["C", "2i", 0.0917, 0.668, 0.9464], ["C", "2i", 0.2208, 0.88, 0.558], ["C", "2i", 0.2193, 0.5018, 0.812], ["C", "2i", 0.2286, 0.6994, 0.5663], ["C", "2i", 0.2366, 0.6388, 0.6454], ["C", "2i", 0.2334, 0.588, 0.4852], ["C", "2i", 0.2534, 0.4145, 0.4934], ["C", "2i", 0.2509, 0.2989, 0.4096], ["C", "2i", 0.2637, 0.4714, 0.6552], ["C", "2i", 0.2756, 0.6445, 0.9672], ["C", "2i", 0.2722, 0.364, 0.5754], ["C", "2i", 0.286, 0.4193, 0.7392], ["C", "2i", 0.3088, 0.1603, 0.8115], ["C", "2i", 0.3367, 0.5584, 0.9003], ["C", "2i", 0.3775, 0.2829, 0.7585], ["C", "2i", 0.3954, 0.0302, 0.8282], ["C", "2i", 0.3719, 0.8549, 0.2585], ["C", "2i", 0.4453, 0.976, 0.2073], ["C", "2i", 0.4606, 0.7266, 0.2752], ["H", "2i", 0.0597, 0.5219, 0.2742], ["H", "2i", 0.1, 0.8769, 0.5024], ["H", "2i", 0.1141, 0.2741, 0.3589], ["H", "2i", 0.177, 0.3819, 0.1531], ["H", "2i", 0.1838, 0.1651, 0.8382], ["H", "2i", 0.2057, 0.9476, 0.6207], ["H", "2i", 0.2356, 0.7238, 0.7053], ["H", "2i", 0.2473, 0.8598, 0.2853], ["H", "2i", 0.2687, 0.174, 0.424], ["H", "2i", 0.2849, 0.2345, 0.5804], ["H", "2i", 0.354, 0.956, 0.5421], ["H", "2i", 0.3407, 0.9343, 0.8681], ["H", "2i", 0.369, 0.6942, 0.0346], ["H", "2i", 0.3673, 0.361, 0.3787], ["H", "2i", 0.4012, 0.6322, 0.3147], ["H", "2i", 0.4806, 0.541, 0.9159], ["O", "2i", 0.2214, 0.6403, 0.4116], ["Cl", "2i", 0.0147, 0.7788, 0.0283], ["Cl", "2i", 0.334, 0.1363, 0.187]], "relaxed_in": "r²SCAN+rVV10", "starting_structure": "a measured one from the Crystallography Open Database"}, "values": {"mean_charges_e": {"C": 0.03, "H": 0.06, "O": -1.2, "Cl": -0.25}, "charges_of_unlike_sites_e": {"C1": 0.01, "C2": -0.04, "C3": 0.04, "C4": -0.01, "C5": -0.01, "C6": -0.02, "C7": -0.04, "C8": 0.93, "C9": -0.02, "C10": -0.01, "C11": 0.01, "C12": 0.01, "C13": -0.04, "C14": -0.02, "C15": -0.04, "C16": -0.03, "C17": -0.02, "C18": 0.0, "C19": 0.02, "C20": 0.04, "C21": -0.03, "H1": 0.13, "H2": 0.04, "H3": 0.03, "H4": 0.07, "H5": 0.07, "H6": 0.01, "H7": 0.05, "H8": 0.09, "H9": 0.02, "H10": 0.06, "H11": 0.03, "H12": 0.08, "H13": 0.08, "H14": 0.04, "H15": 0.12, "H16": 0.06}, "mean_basin_volumes_Å3": {"C": 10.2, "H": 6.7, "O": 17.5, "Cl": 30.7}}, "ground_state": {"method": "r²SCAN+rVV10", "program": "our DFT code", "energy_above_hull_meV_per_atom": 191, "magnetic_order": "none"}, "notes_on_the_results": {"notes": ["The basins leave out 5% of the cell, where the density is under 0.001 electrons per bohr³.", "The remaining notes are on the crystal's structure and ground state.", "In our tests on crystals of molecules, so narrow a gap in r²SCAN+rVV10 was typically 25 to 40% narrower than HSE06's, which may itself be too narrow."]}, "run_times": {"this_property": ["Our DFT code, r²SCAN+rVV10 single point with Bader charges (80 atoms, 50 k-points): 72 s on 16 vCPUs (Intel Xeon)."]}}